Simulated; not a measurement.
{"formula": "Ba5Zn", "space_group": "C2/m", "property": "plasma frequency and Fermi velocity", "method": {"name": "r²SCAN", "program": "The DFT code and BoltzTraP2 26.3.1", "known_error": "In our tests on 28 metals, its plasma frequencies missed the measured ones by 13% in the median and were mostly too high, most of all in the magnets Fe and FeSn, at 1.7 and 2.6 times the measured."}, "notes": ["BoltzTraP2 interpolated the bands from 481 irreducible k-points. The sums over the Fermi surface are at 300 K, without spin–orbit coupling. The plasma frequency is Drude's, unscreened. All electrons are taken to have one mean free path λ, which isn't calculated. Correlations that make electrons heavier are left out.", "These are the figures of the magnetic order that is given, and can change much with that order.", "The remaining notes are on the crystal's structure and ground state.", "r²SCAN can give a metal moments that are too large, or that the real one lacks, and can choose the wrong order."], "values": {"plasma_frequency_eV": 2.01, "rms_fermi_velocity_1e5_m_per_s": 2.94, "resistivity_times_mean_free_path_1e-16_ohm_m2": 37.4, "lowest_plasma_frequency_eV": 1.58, "highest_plasma_frequency_eV": 2.35, "resistivity_times_mean_free_path_along_best_axis_1e-16_ohm_m2": 27.9, "resistivity_times_mean_free_path_along_worst_axis_1e-16_ohm_m2": 60.3, "spin_polarisation_of_current_percent": 4}, "structure": {"cell": {"a": 15.238, "b": 4.314, "c": 10.99, "beta": 115.03}, "sites": [["Ba", "2a", 0, 0, 0], ["Ba", "4i", 0.3344, 0, 0.2287], ["Ba", "4i", 0.3774, 0, 0.6191], ["Zn", "2c", 0, 0, 0.5]], "relaxed_in": "r²SCAN", "starting_structure": "a calculated one from the Alexandria database"}, "ground_state": {"method": "r²SCAN", "program": "dft", "energy_above_hull_meV_per_atom": 24, "magnetic_order": "ferromagnetic"}, "notes_on_the_results": {"notes": ["The plasma frequency is 2.35 eV along b, 2.05 at 18° from c and 1.58 at 18° from the normal to the bc plane, with a root mean square of 2.01.", "The resistivity times λ is 27.9 × 10⁻¹⁶ Ω m² along b, 36.1 at 18° from c and 60.3 at 18° from the normal to the bc plane, with a harmonic mean of 37.4.", "The mean plasma frequency is 1.45 eV for the majority spin and 1.40 eV for the minority spin, which add in squares. In these sums the two spins have 0.50 and 0.48 states per eV and atom, with root-mean-square velocities of 2.95 and 2.93 × 10⁵ m/s. With one relaxation time, the current's spin polarisation is 4%, in favour of the majority spin.", "The remaining notes are on the crystal's structure and ground state.", "The crystal lies 24 meV per atom above another structure of this formula, one from Alexandria in space group P4/mmm."]}, "run_times": {"this_property": ["r²SCAN single point with band energies, 5 runs (6 atoms, 300 k-points, spin-polarised): from 31 s (bands at 85 k-points) to 51 s (bands at 320 k-points) on 16 vCPUs, summing to 3.5 min.", "BoltzTraP2, band interpolation and Boltzmann transport, 3 runs (6 atoms): from 4 s (11 bands, 85 irreducible k-points) to 4 s (12 bands, 481 irreducible k-points) on 4 vCPUs, summing to 12 s.", "Together these used 57 vCPU-minutes."]}}